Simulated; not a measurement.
{"formula": "PdSn4S3", "space_group": "Pm", "property": "band gap", "method": {"name": "HSE06, without phonons or spin–orbit coupling, but for the values that name the coupling", "program": "dft", "known_error": "In our tests HSE06 closed several narrow gaps, of up to 0.3 eV, and an optical one of 0.75 eV. A zero can also be false where the real crystal has a lower symmetry."}, "notes": ["The calculation keeps the crystal's symmetry, so it could miss a gap that needs orbitals or charges to order, or atoms to pair."], "values": {"band_gap_eV": 0.0, "band_gap_with_spin_orbit_eV": 0.0}, "structure": {"cell": {"a": 4.097, "b": 3.881, "c": 11.71, "beta": 101.04}, "sites": [["Pd", "1a", 0, 0, 0], ["Sn", "1a", 0.146, 0, 0.2334], ["Sn", "1a", 0.8175, 0, 0.765], ["Sn", "1b", 0.1858, 0.5, 0.4969], ["Sn", "1b", 0.5079, 0.5, 0.0213], ["S", "1a", 0.7698, 0, 0.5434], ["S", "1b", 0.3684, 0.5, 0.7275], ["S", "1b", 0.6097, 0.5, 0.2469]], "relaxed_in": "r²SCAN+rVV10", "starting_structure": "a calculated one from the Open Quantum Materials Database"}, "ground_state": {"method": "r²SCAN+rVV10", "program": "dft", "energy_above_hull_meV_per_atom": 87, "band_gap_eV": 0.0, "band_gap_with_spin_orbit_eV": 0.0, "magnetic_order": "none"}, "notes_on_the_results": {"notes": ["When HSE06 is made self-consistent with spin–orbit coupling, there is still no gap."]}, "run_times": {"this_property": ["HSE06 single point with band energies (8 atoms, 96 k-points, bands at 11 k-points): 29 s on 16 vCPUs (AMD EPYC).", "HSE06 single point (8 atoms, 96 k-points): 23 s on 16 vCPUs (AMD EPYC).", "r²SCAN+SOC single point with band energies (8 atoms, 140 k-points, with a search for the band edges over many further k-points): 34 s on 16 vCPUs (AMD EPYC).", "HSE06+SOC single point with band energies (8 atoms, 96 k-points, bands at 4 k-points): 4.2 min on 16 vCPUs (AMD EPYC).", "r²SCAN single point (8 atoms, 60 k-points): 10 s on 4 vCPUs (AMD EPYC).", "r²SCAN single point (8 atoms, 480 k-points): 14 s on 16 vCPUs (AMD EPYC).", "r²SCAN single point with band energies (8 atoms, 240 k-points, bands at 349 k-points): 17 s on 16 vCPUs (AMD EPYC).", "Together these used 98 vCPU-minutes."]}}